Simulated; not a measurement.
{"material": "amorphous B₆₇Al₁₈Si₁₅ oxide", "family": "silicate glasses and oxynitrides", "design": {"base": "B", "second": "Si", "second_percent": 15, "third": "Al", "third_percent": 18, "fourth": null, "fourth_percent": 0, "nitrogen": 0}, "nominal_atomic_percent": {"Al": 6.99, "B": 26.02, "O": 61.17, "Si": 5.83}, "method": "One cell of this glass, which learned potentials quenched from the melt and DFT then relaxed. One cell's values scatter about the glass's. Springs kept the hot anions from pairing. So fast a quench leaves more disorder than a real glass has, and the composition may really crystallise or unmix. VASP then calculated the cells in r²SCAN+rVV10 at one k-point, without spin. A cell counts as relaxed if no force is over 0.15 eV/Å. A learned potential proposes how the ions follow a strain or a field, and directions in which it slides are pinned. That can leave one cell's modulus a fifth too high. The moduli are Voigt's averages, an upper bound. Neighbours are counted within 1.32 times the cation's usual distance to its three nearest anions, and their means are over the cations. The mean bond length averages each kind of bond's median. The formation energy is from the elements' crystals and molecules, whose runs had their own cutoff and k-meshes, with no correction. The electrons' responses are plain r²SCAN's. The spectrum is of independent electrons on a finer mesh, with the empty bands raised by HSE06's shift. Tauc's line is fitted where α is 30,000 to 200,000 per cm, and no gap is given where it ends well below the cells' lowest transitions. The index is at 633 nm, from ε∞ in a finite field, with that spectrum's dispersion.", "check_against_measurements": {"summary": "Against measurements on dense films and bulk glasses of oxides and oxynitrides, this method's mean error, and its root-mean-square error in a change, were: density 1% low and 5% (45 cases); Young's modulus 18% low and 21% (29 cases); index 1% high and 3% (34 cases); dielectric constant κ 3% low and 37% (76 cases); Tauc gap 13% low and 23% (31 cases, and 1 with no value). Over amorphous materials of all sorts, they were 1% high and 2% for 50 bond lengths, and 1% high and 13% for 53 coordination numbers. No formation energy or thermal conductivity was compared.", "properties": {"density": {"bar": "met", "least_change_taken_as_resolved": "12%"}, "Young's modulus": {"bar": "missed, with an error in a change of 21% (23% among films), against a bar of 11% and 64% for predicting no change", "least_change_taken_as_resolved": "26%"}, "refractive index": {"bar": "missed, with an error in a change of 4.1% among films, against a bar of 3.5% and 19% for predicting no change", "least_change_taken_as_resolved": "7%"}, "dielectric constant κ": {"bar": "missed, with an error in a change of 37% (45% among films), against a bar of 15% and 90% for predicting no change", "least_change_taken_as_resolved": "57%"}, "Tauc gap": {"bar": "missed, with an error in a change of 23%, against a bar of 9% and 39% for predicting no change", "least_change_taken_as_resolved": "26%"}, "mean bond length": {"bar": "missed, with an error in a change of 2.7% among films, against a bar of 2% and 22% for predicting no change", "least_change_taken_as_resolved": "4%"}, "mean coordination number": {"bar": "missed, with an error in a change of 13% (15% among films), against a bar of 10% and 69% for predicting no change", "least_change_taken_as_resolved": "17%"}}}, "atoms_in_the_cell": {"Al": 7, "B": 27, "O": 63, "Si": 6}, "density_g_per_cm3": 2.303, "mean_coordination": 3.6, "mean_bond_length_angstrom": 1.522, "formation_energy_ev_per_atom": -2.687, "failures": ["It gave no elastic constants. They came out unstable, which this method's noise can cause."], "structure_from_the_learned_potential": {"cubic_cell_side_angstrom": 10.631, "positions_angstrom": {"Al": [[7.101, 8.219, 10.582], [4.476, 2.66, 3.563], [1.184, 8.448, 6.002], [2.007, 10.243, 1.664], [6.132, 4.291, 6.649], [8.681, 9.033, 5.878], [1.603, 2.242, 3.705]], "B": [[3.916, 6.366, 2.607], [4.751, 6.763, 0.319], [1.181, 2.406, 8.371], [5.187, 5.138, 4.466], [0.731, 4.596, 7.365], [5.625, 6.418, 8.763], [7.422, 6.505, 7.842], [9.982, 9.069, 8.66], [6.202, 8.773, 4.443], [8.519, 3.512, 5.124], [9.097, 8.849, 2.06], [8.362, 2.727, 1.123], [9.812, 0.965, 8.771], [3.599, 2.639, 1.368], [2.408, 1.274, 10.149], [3.695, 0.902, 5.556], [10.361, 7.595, 4.137], [5.749, 7.153, 6.222], [9.118, 5.045, 0.833], [9.416, 1.297, 4.811], [5.856, 0.328, 10.196], [5.977, 1.695, 1.698], [2.009, 7.884, 3.09], [0.369, 0.322, 5.643], [8.964, 4.952, 6.974], [9.83, 7.042, 10.158], [3.463, 7.531, 7.54]], "O": [[0.966, 0.947, 2.485], [3.486, 0.039, 2.42], [6.771, 9.922, 9.689], [9.572, 2.046, 1.119], [4.922, 5.687, 3.281], [5.518, 7.836, 0.541], [5.804, 0.525, 0.87], [9.118, 1.063, 3.495], [8.3, 3.991, 0.574], [5.358, 3.772, 4.601], [3.166, 1.934, 4.751], [2.82, 7.459, 8.771], [5.393, 7.985, 5.202], [1.362, 10.2, 6.028], [7.286, 2.156, 1.672], [8.023, 8.439, 1.382], [5.586, 1.265, 3.177], [4.81, 6.043, 9.777], [5.737, 2.792, 7.322], [10.148, 4.345, 6.771], [8.632, 2.241, 5.491], [5.659, 9.171, 3.224], [0.793, 3.762, 3.7], [8.587, 9.282, 7.685], [4.847, 7.213, 7.53], [1.131, 5.871, 7.556], [8.838, 4.111, 3.972], [2.101, 0.082, 0.014], [10.394, 10.382, 8.93], [7.404, 9.234, 4.795], [0.408, 8.335, 7.941], [8.732, 5.945, 7.843], [9.372, 8.262, 9.697], [8.432, 1.067, 8.735], [10.459, 6.182, 4.115], [5.424, 5.692, 5.716], [0.395, 1.55, 5.011], [10.476, 2.129, 8.538], [2.14, 1.606, 8.849], [2.982, 2.308, 0.246], [6.871, 7.236, 9.026], [1.171, 8.157, 4.178], [2.978, 2.926, 2.574], [7.919, 4.367, 6.17], [1.829, 8.552, 1.952], [3.875, 6.292, 1.264], [1.534, 3.571, 7.738], [8.933, 6.199, 0.089], [4.977, 2.787, 1.554], [6.432, 0.209, 7.225], [2.762, 7.818, 6.448], [9.547, 8.199, 3.164], [2.949, 6.933, 3.361], [6.366, 5.389, 8.037], [10.051, 8.007, 5.558], [3.883, 1.039, 6.894], [10.048, 5.023, 1.811], [0.514, 6.692, 9.995], [9.609, 0.038, 5.657], [9.779, 9.995, 1.576], [7.117, 7.2, 6.634], [4.282, 10.495, 4.924], [5.167, 1.051, 9.273]], "Si": [[4.734, 10.456, 3.348], [7.562, 10.42, 8.281], [5.275, 1.316, 7.653], [10.251, 4.778, 3.403], [1.26, 7.078, 8.622], [9.962, 0.846, 2.154]]}}, "structure_relaxed_by_dft": {"cubic_cell_side_angstrom": 10.611, "positions_angstrom": {"Al": [[7.04, 8.251, 10.555], [4.451, 2.653, 3.566], [1.176, 8.437, 5.991], [2.015, 10.215, 1.641], [6.117, 4.281, 6.643], [8.617, 8.963, 5.901], [1.583, 2.212, 3.704]], "B": [[3.883, 6.344, 2.603], [4.709, 6.79, 0.296], [1.211, 2.415, 8.328], [5.175, 5.134, 4.466], [0.754, 4.591, 7.304], [5.632, 6.427, 8.74], [7.438, 6.523, 7.825], [9.998, 9.073, 8.662], [6.209, 8.767, 4.399], [8.483, 3.492, 5.126], [9.045, 8.752, 2.078], [8.366, 2.696, 1.105], [9.814, 0.998, 8.778], [3.572, 2.651, 1.385], [2.415, 1.276, 10.118], [3.659, 0.85, 5.537], [10.321, 7.537, 4.157], [5.759, 7.163, 6.191], [9.124, 5.026, 0.813], [9.381, 1.268, 4.813], [5.837, 0.351, 10.188], [5.987, 1.719, 1.734], [1.981, 7.862, 3.084], [0.351, 0.311, 5.646], [8.962, 4.959, 6.944], [9.838, 7.045, 10.145], [3.476, 7.542, 7.506]], "O": [[0.964, 0.911, 2.485], [3.499, 0.05, 2.371], [6.761, 9.93, 9.68], [9.531, 1.934, 1.079], [4.889, 5.667, 3.278], [5.43, 7.907, 0.481], [5.831, 0.568, 0.881], [9.094, 1.045, 3.487], [8.367, 3.94, 0.508], [5.321, 3.764, 4.631], [3.136, 1.893, 4.737], [2.842, 7.474, 8.745], [5.396, 7.98, 5.16], [1.362, 10.187, 6.031], [7.269, 2.236, 1.721], [7.967, 8.396, 1.37], [5.58, 1.26, 3.207], [4.809, 6.042, 9.747], [5.683, 2.8, 7.328], [10.145, 4.355, 6.707], [8.586, 2.216, 5.49], [5.659, 9.152, 3.175], [0.762, 3.716, 3.686], [8.572, 9.285, 7.688], [4.866, 7.236, 7.498], [1.151, 5.859, 7.551], [8.801, 4.098, 3.976], [2.094, 0.081, 10.605], [10.403, 10.391, 8.909], [7.399, 9.253, 4.763], [0.423, 8.327, 7.92], [8.746, 5.961, 7.809], [9.39, 8.275, 9.697], [8.43, 1.089, 8.75], [10.483, 6.129, 4.176], [5.453, 5.706, 5.703], [0.369, 1.539, 5.01], [10.485, 2.162, 8.555], [2.18, 1.63, 8.815], [2.981, 2.302, 0.256], [6.88, 7.252, 9.017], [1.137, 8.163, 4.163], [2.938, 2.928, 2.588], [7.901, 4.355, 6.173], [1.834, 8.53, 1.94], [3.861, 6.301, 1.257], [1.56, 3.551, 7.637], [8.946, 6.176, 0.064], [4.951, 2.798, 1.613], [6.426, 0.234, 7.221], [2.761, 7.806, 6.415], [9.467, 8.045, 3.159], [2.898, 6.883, 3.362], [6.38, 5.404, 8.01], [10.015, 7.979, 5.568], [3.871, 0.989, 6.871], [10.004, 5.043, 1.839], [0.549, 6.698, 9.985], [9.573, 0.007, 5.653], [9.772, 9.89, 1.632], [7.14, 7.243, 6.611], [4.229, 10.42, 4.888], [5.117, 1.039, 9.264]], "Si": [[4.725, 10.427, 3.324], [7.558, 10.428, 8.278], [5.241, 1.314, 7.646], [10.219, 4.758, 3.416], [1.283, 7.074, 8.605], [9.939, 0.78, 2.158]]}}, "run_times": ["melt and quench on the learned potential PET-MAD-S 1.6 (with VASP's single points, to correct its pressure), 6 runs (98 to 103 atoms): 5,792 to 7,623 s each on 4 vCPUs (AMD EPYC).", "r²SCAN+rVV10 relaxation in VASP, 6 runs (98 to 103 atoms): 143 to 897 s each on 16 vCPUs (AMD EPYC, Intel Xeon).", "r²SCAN response to a field in VASP, 4 runs (98 to 103 atoms): 638 to 2,216 s each on 16 vCPUs (AMD EPYC, Intel Xeon).", "r²SCAN+rVV10 force constants in VASP, 4 runs (98 to 103 atoms): 588 to 856 s each on 16 vCPUs (AMD EPYC).", "r²SCAN+rVV10 elastic constants in VASP, 5 runs (98 to 103 atoms): 540 to 986 s each on 16 vCPUs (AMD EPYC, Intel Xeon).", "HSE06 levels in VASP, 4 runs (98 to 103 atoms): 95 to 219 s each on 16 vCPUs (AMD EPYC).", "r²SCAN optical spectrum in VASP, 4 runs (98 to 103 atoms): 256 to 648 s each on 16 vCPUs (AMD EPYC, Intel Xeon).", "r²SCAN+rVV10 elastic constants in VASP, with no result: 823 s on 16 vCPUs (Intel Xeon)."]}